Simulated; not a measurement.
{"material": "amorphous Sr₀.₉Hf₀.₁O₁.₁ on monolayer WS₂", "family": "amorphous insulators on monolayer channels", "design": {"channel": "WS2", "host": "Sr", "guest": "Hf", "share": 0.1, "nitrogen": 0}, "what": "one cell of amorphous Sr₀.₉Hf₀.₁O₁.₁", "formula": "Hf5Sr43O53", "method": "Quenched from the melt with the learned potential PET-MAD, which also gave the vibrations, and relaxed with its cell in r²SCAN (our DFT code). The gap with vibrations is from one snapshot, so its difference from the gap at rest is noisy. A gap is at Γ. It passes over one filled level for every 20 anions, and up to as many empty ones that are spread over fewer than ten atoms. Our DFT code is version 0.2.0, and VASP is version 6.6.1, in our patched build r10. PET-MAD gives forces in two ways, as the gradient of its energy and by a quicker direct prediction, which needn't agree with it. This cell was quenched with the gradient, and the glasses in the method's own check against measurements with the direct forces. The optical permittivity is from r²SCAN in VASP.", "check_against_measurements": {"summary": "This method failed its check, against 20 barriers for holes by photoemission on MoS₂ and WS₂ of one or more layers. A change of insulator was 1.31 eV off (root mean square), where 0.5 was allowed and predicting no change gives 1.28. The values were 1.0 eV off, and the worst, one each of TiO₂ and ZnO, 2.5 eV. Three changes of channel on silica were 0.95 eV off, against 0.57. Six conduction edges by internal photoemission were from 0.4 eV too low to 1.4 eV too high. These figures are from before hydrogen was tethered to the anions in the melt. The channel's gap, which the barrier for electrons subtracts, is unchecked, as are the density, the permittivity and the bonds.", "properties": {}}, "caveats": ["By our own rule, a cell is partly crystallised if its cations' strongest Bragg peak is over half a perfect crystal's. Glassy ones have 0.15 to 0.4 of it, and some lie between.", "The hybrid's gaps of these glasses can miss those of real films by about 2 eV either way. Silica's is 9.9 eV against a measured 8.9 (Afanas'ev and Stesmans, 2000)."], "quench_ps": 13.8, "partly_crystallised": false, "density_g_cm3": 4.698, "optical_permittivity_zz": 3.28, "gap_ev": {"r2scan": 2.843, "hse06": 3.778, "dielectric_dependent_pbe0": 4.965, "dielectric_dependent_pbe0_with_vibrations": 4.86}, "cations": {"Hf": {"anions_around": 4.6, "median_bond_angstrom": 1.995}, "Sr": {"anions_around": 5.279, "median_bond_angstrom": 2.527}}, "largest_force_left_ev_angstrom": 0.047, "structure_from_learned_potential": {"lattice_angstrom": [[12.655, 0.0, 0.0], [0.0, 12.655, 0.0], [0.0, 0.0, 12.655]], "sites_fractional": [["O", 0.3682, 0.6508, 0.296], ["O", 0.163, 0.914, 0.6591], ["Sr", 0.5289, 0.7573, 0.2508], ["O", 0.1596, 0.4704, 0.8158], ["Sr", 0.0665, 0.8592, 0.0124], ["Sr", 0.3379, 0.7598, 0.4544], ["O", 0.935, 0.9315, 0.8765], ["Sr", 0.2978, 0.0289, 0.9441], ["O", 0.8456, 0.7029, 0.1418], ["O", 0.7096, 0.1007, 0.3834], ["Sr", 0.8346, 0.064, 0.9729], ["O", 0.0407, 0.6727, 0.9186], ["Sr", 0.7938, 0.9664, 0.7196], ["Sr", 0.7559, 0.7616, 0.5237], ["O", 0.6024, 0.6423, 0.6159], ["Sr", 0.709, 0.6393, 0.0341], ["Sr", 0.4878, 0.4898, 0.9862], ["Sr", 0.1623, 0.4495, 0.6305], ["O", 0.451, 0.8455, 0.1004], ["Sr", 0.5466, 0.0634, 0.7118], ["Sr", 0.6604, 0.4862, 0.512], ["Sr", 0.8854, 0.0465, 0.4459], ["Sr", 0.6754, 0.5413, 0.7821], ["Hf", 0.0221, 0.5395, 0.8454], ["O", 0.9046, 0.0932, 0.6239], ["O", 0.3964, 0.2309, 0.3329], ["O", 0.6247, 0.4148, 0.344], ["O", 0.4942, 0.2251, 0.8004], ["O", 0.8701, 0.5424, 0.7919], ["O", 0.1355, 0.3931, 0.3437], ["Sr", 0.5683, 0.197, 0.9838], ["O", 0.9243, 0.869, 0.4127], ["O", 0.5133, 0.3765, 0.5699], ["Sr", 0.7742, 0.5941, 0.2914], ["O", 0.4772, 0.4869, 0.7884], ["O", 0.7656, 0.422, 0.6541], ["O", 0.9813, 0.3804, 0.5947], ["O", 0.0333, 0.5892, 0.6728], ["O", 0.2059, 0.2005, 0.5259], ["O", 0.1319, 0.2203, 0.106], ["Sr", 0.8702, 0.7544, 0.839], ["Sr", 0.0849, 0.8545, 0.3059], ["Sr", 0.6794, 0.3873, 0.1611], ["Hf", 0.2804, 0.8624, 0.744], ["O", 0.3569, 0.7354, 0.6914], ["O", 0.6417, 0.9129, 0.6165], ["O", 0.9786, 0.1731, 0.287], ["Sr", 0.5845, 0.9673, 0.4436], ["O", 0.1783, 0.0342, 0.3006], ["Sr", 0.3403, 0.2508, 0.1562], ["Sr", 0.9938, 0.6002, 0.1047], ["O", 0.1178, 0.7251, 0.1706], ["O", 0.2324, 0.8294, 0.8859], ["Sr", 0.4263, 0.5723, 0.6197], ["Sr", 0.1086, 0.2815, 0.917], ["O", 0.3887, 0.9707, 0.7665], ["O", 0.9309, 0.2196, 0.8649], ["Sr", 0.5578, 0.7877, 0.7268], ["Sr", 0.0536, 0.261, 0.4491], ["Hf", 0.0899, 0.0843, 0.1822], ["O", 0.863, 0.4602, 0.1778], ["O", 0.6709, 0.7398, 0.8741], ["Sr", 0.5681, 0.2374, 0.4235], ["Hf", 0.4621, 0.3494, 0.7153], ["O", 0.7451, 0.2281, 0.0702], ["O", 0.1866, 0.1314, 0.8318], ["Sr", 0.5985, 0.9088, 0.9935], ["O", 0.6801, 0.4673, 0.9582], ["Sr", 0.2604, 0.6272, 0.8658], ["Sr", 0.3199, 0.3414, 0.4668], ["O", 0.4892, 0.3527, 0.108], ["Sr", 0.3169, 0.0772, 0.4271], ["O", 0.1604, 0.7487, 0.4348], ["O", 0.289, 0.5304, 0.5047], ["Sr", 0.2944, 0.1472, 0.6822], ["Sr", 0.3026, 0.7205, 0.1238], ["O", 0.4191, 0.9075, 0.3646], ["O", 0.4713, 0.1111, 0.5429], ["Sr", 0.016, 0.3447, 0.2025], ["O", 0.1856, 0.9868, 0.0901], ["Sr", 0.3625, 0.9801, 0.1917], ["O", 0.8379, 0.5802, 0.4968], ["O", 0.7222, 0.9708, 0.1123], ["O", 0.8712, 0.8039, 0.6666], ["O", 0.9666, 0.9896, 0.1491], ["O", 0.6705, 0.039, 0.8627], ["Sr", 0.8366, 0.3616, 0.9667], ["Sr", 0.8638, 0.259, 0.6951], ["Sr", 0.4676, 0.4866, 0.2596], ["Sr", 0.8194, 0.8603, 0.2323], ["O", 0.0039, 0.448, 0.9732], ["Hf", 0.8983, 0.5109, 0.6236], ["Sr", 0.0351, 0.7807, 0.5733], ["O", 0.5975, 0.5865, 0.1715], ["O", 0.6868, 0.7752, 0.3476], ["O", 0.4207, 0.109, 0.0612], ["Sr", 0.7921, 0.1188, 0.2135], ["Sr", 0.0409, 0.0383, 0.7572], ["O", 0.3166, 0.3392, 0.6769], ["Sr", 0.1886, 0.5798, 0.351], ["O", 0.3302, 0.5773, 0.0191]]}, "structure_after_r2scan": {"lattice_angstrom": [[12.384, 0.191, 0.498], [0.191, 12.689, 0.259], [0.498, 0.259, 12.416]], "sites_fractional": [["O", 0.3492, 0.6802, 0.2844], ["O", 0.217, 0.9556, 0.648], ["Sr", 0.5166, 0.7789, 0.2392], ["O", 0.1803, 0.4565, 0.8096], ["Sr", 0.0518, 0.8746, 0.0066], ["Sr", 0.3334, 0.7448, 0.4627], ["O", 0.9517, 0.9383, 0.8491], ["Sr", 0.3081, 0.028, 0.9658], ["O", 0.8687, 0.7564, 0.056], ["O", 0.6915, 0.0963, 0.374], ["Sr", 0.8439, 0.0697, 0.9524], ["O", 0.0587, 0.6644, 0.9019], ["Sr", 0.8241, 0.9574, 0.6983], ["Sr", 0.7988, 0.7705, 0.4983], ["O", 0.5741, 0.6146, 0.6184], ["Sr", 0.7143, 0.6354, 0.0455], ["Sr", 0.4646, 0.4691, 0.9923], ["Sr", 0.1658, 0.4156, 0.6226], ["O", 0.4407, 0.8812, 0.089], ["Sr", 0.5744, 0.0592, 0.6941], ["Sr", 0.6646, 0.4578, 0.5429], ["Sr", 0.8764, 0.0523, 0.4211], ["Sr", 0.6655, 0.5555, 0.797], ["Hf", 0.0339, 0.5288, 0.8445], ["O", 0.9227, 0.1008, 0.594], ["O", 0.3751, 0.1798, 0.3353], ["O", 0.6122, 0.4177, 0.3717], ["O", 0.4702, 0.1932, 0.8129], ["O", 0.8764, 0.5497, 0.811], ["O", 0.1467, 0.3801, 0.3274], ["Sr", 0.5802, 0.1587, 0.9883], ["O", 0.9019, 0.8795, 0.3664], ["O", 0.6319, 0.2643, 0.6234], ["Sr", 0.7365, 0.5886, 0.3214], ["O", 0.502, 0.4493, 0.7908], ["O", 0.7723, 0.4263, 0.6963], ["O", 0.9748, 0.3751, 0.5883], ["O", 0.0477, 0.5665, 0.6713], ["O", 0.1959, 0.2235, 0.5572], ["O", 0.1235, 0.2218, 0.1097], ["Sr", 0.8726, 0.7542, 0.8515], ["Sr", 0.0873, 0.8559, 0.3135], ["Sr", 0.6564, 0.3981, 0.1695], ["Hf", 0.3044, 0.8769, 0.7506], ["O", 0.339, 0.736, 0.691], ["O", 0.6699, 0.9042, 0.6007], ["O", 0.9463, 0.1905, 0.2764], ["Sr", 0.5823, 0.9489, 0.4359], ["O", 0.1184, 0.057, 0.339], ["Sr", 0.3124, 0.27, 0.1762], ["Sr", 0.9869, 0.6147, 0.0978], ["O", 0.1082, 0.7106, 0.1883], ["O", 0.2281, 0.8424, 0.8895], ["Sr", 0.4013, 0.5439, 0.6428], ["Sr", 0.1091, 0.2718, 0.9189], ["O", 0.4412, 0.9339, 0.7884], ["O", 0.9356, 0.2212, 0.8457], ["Sr", 0.5651, 0.7795, 0.7073], ["Sr", 0.0476, 0.2368, 0.4485], ["Hf", 0.0685, 0.0925, 0.1901], ["O", 0.8419, 0.5013, 0.1802], ["O", 0.6699, 0.7406, 0.8682], ["Sr", 0.5537, 0.2179, 0.4352], ["Hf", 0.5085, 0.3136, 0.7207], ["O", 0.7302, 0.2485, 0.0596], ["O", 0.1984, 0.1214, 0.8417], ["Sr", 0.5968, 0.9017, 0.9605], ["O", 0.6602, 0.4778, 0.9769], ["Sr", 0.2556, 0.6421, 0.8633], ["Sr", 0.3078, 0.3289, 0.4325], ["O", 0.4534, 0.3908, 0.168], ["Sr", 0.2884, 0.0467, 0.4627], ["O", 0.1473, 0.7446, 0.4543], ["O", 0.3059, 0.5219, 0.4827], ["Sr", 0.3178, 0.156, 0.6866], ["Sr", 0.2942, 0.7518, 0.1104], ["O", 0.4069, 0.9025, 0.3749], ["O", 0.4561, 0.0835, 0.5513], ["Sr", 0.9999, 0.3596, 0.1966], ["O", 0.178, 0.9775, 0.1266], ["Sr", 0.369, 0.0131, 0.2127], ["O", 0.8295, 0.5696, 0.5092], ["O", 0.6936, 0.9971, 0.0897], ["O", 0.8961, 0.7869, 0.657], ["O", 0.9466, 0.0185, 0.1265], ["O", 0.6944, 0.0452, 0.8397], ["Sr", 0.8253, 0.3712, 0.9363], ["Sr", 0.8347, 0.247, 0.6832], ["Sr", 0.4543, 0.5186, 0.3004], ["Sr", 0.8066, 0.8713, 0.201], ["O", 0.0027, 0.4391, 0.9802], ["Hf", 0.9008, 0.5071, 0.6346], ["Sr", 0.0798, 0.757, 0.6309], ["O", 0.5988, 0.6061, 0.1986], ["O", 0.6782, 0.7841, 0.3396], ["O", 0.4038, 0.1407, 0.0688], ["Sr", 0.7754, 0.1292, 0.1975], ["Sr", 0.0606, 0.0676, 0.7342], ["O", 0.3943, 0.3394, 0.6232], ["Sr", 0.1749, 0.5878, 0.3439], ["O", 0.3546, 0.6156, 0.0001]]}, "run_times": ["r²SCAN and HSE06 on the channel in our DFT code, 2 runs (3 to 12 atoms): 22 to 28 s each on 16 vCPUs (AMD EPYC, Intel Xeon).", "melt and quench of the film with PET-MAD, 16 runs (121 atoms): 1,746 to 2,391 s each on 4 vCPUs (AMD EPYC).", "relaxation of the sheet on the film with PET-MAD and D3, 16 runs (157 atoms): 181 to 822 s each on 4 vCPUs (AMD EPYC, Intel Xeon).", "r²SCAN+rVV10 relaxation of the stack in our DFT code, 16 runs (157 atoms): 100 to 412 s each on 16 vCPUs (AMD EPYC, Intel Xeon).", "melt, quench and vibrations of the glass with PET-MAD, on its energy's gradient, 6 runs (101 atoms): 2,494 to 2,676 s each on 4 vCPUs (AMD EPYC).", "r²SCAN relaxation of the glass in our DFT code, 6 runs (101 atoms): 129 to 634 s each on 16 vCPUs (AMD EPYC, Intel Xeon).", "levels of the glass in our DFT code, once with HSE06 and twice with dielectric-dependent PBE0, 6 runs (101 atoms): 382 to 730 s each on 16 vCPUs (AMD EPYC, Intel Xeon)."]}